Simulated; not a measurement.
{"material": "amorphous In₅₆Si₂₅Sn₁₁Zn₈ oxide", "nominal_atomic_percent": {"In": 21.21, "O": 62.12, "Si": 9.47, "Sn": 4.17, "Zn": 3.03}, "how_its_cells_were_made": "The learned potential PET-MAD-S 1.6 cooled 6 melts of about 102 atoms (starting temperature 3400 to 3800 K) at 75 to 84 K/ps, with its pressure corrected to DFT's, to 45% of their starting temperature, and then to 300 K in a few ps. VASP, in r²SCAN+rVV10 without spin, then relaxed each glass's atoms and volume at 0 K. Springs kept the hot anions from pairing. So fast a quench leaves more disorder than a real glass has, and the composition may really crystallise or unmix.", "cell": "Number 4 of 6. One cell's values scatter about the glass's.", "atoms_in_the_cell": {"In": 22, "O": 64, "Si": 10, "Sn": 4, "Zn": 3}, "structure": {"method": "A learned potential's quench, last relaxed in r²SCAN+rVV10 by our DFT code.", "cubic_cell_side_angstrom": 11.048, "positions_angstrom": {"In": [[3.36, 0.82, 10.7], [4.88, 8.12, 3.67], [1.09, 2.35, 2.83], [5.38, 0.95, 7.74], [0.94, 9.81, 6.07], [1.91, 6.25, 7.65], [7.12, 6.24, 8.91], [9.84, 6.18, 10.66], [4.06, 7.0, 10.01], [10.98, 1.06, 0.21], [6.36, 9.61, 9.41], [2.52, 5.75, 3.42], [4.17, 3.73, 9.16], [6.23, 0.34, 4.73], [7.94, 1.44, 10.61], [6.4, 5.18, 3.86], [2.68, 10.6, 3.09], [1.61, 4.63, 0.35], [8.08, 8.11, 2.46], [10.93, 9.57, 3.07], [9.18, 0.58, 5.99], [4.47, 3.01, 1.8]], "O": [[6.98, 0.31, 1.39], [1.05, 2.29, 7.84], [11.05, 4.7, 9.75], [3.52, 2.98, 10.98], [2.62, 5.5, 9.75], [3.14, 3.42, 5.29], [1.49, 0.55, 9.84], [0.7, 2.85, 0.87], [3.5, 1.55, 8.66], [7.91, 5.23, 10.76], [6.15, 8.46, 1.92], [0.07, 4.89, 6.99], [5.1, 9.84, 7.74], [4.81, 10.32, 10.66], [10.64, 2.77, 4.16], [7.04, 7.33, 4.35], [6.02, 7.65, 9.87], [2.62, 3.9, 2.42], [0.89, 0.34, 2.06], [8.91, 10.05, 2.59], [3.82, 7.44, 7.9], [6.5, 2.86, 11.02], [6.83, 0.53, 9.18], [4.24, 8.64, 5.53], [2.79, 5.93, 5.52], [6.34, 7.72, 6.92], [8.92, 7.68, 6.29], [3.36, 4.63, 7.53], [7.95, 1.09, 3.83], [2.51, 1.34, 4.11], [8.86, 7.98, 0.51], [9.74, 2.07, 9.79], [5.47, 5.11, 10.16], [5.79, 3.01, 7.97], [8.89, 5.17, 2.86], [8.39, 9.17, 9.25], [10.75, 8.56, 9.89], [7.43, 9.73, 5.44], [2.49, 6.53, 1.46], [5.03, 2.37, 3.7], [4.6, 6.13, 3.4], [9.43, 10.69, 0.03], [7.65, 3.77, 4.7], [9.12, 1.72, 1.65], [2.14, 10.91, 7.25], [10.21, 10.32, 7.33], [4.51, 1.07, 5.82], [0.66, 7.86, 7.15], [5.4, 4.75, 5.75], [1.66, 9.18, 4.23], [3.91, 0.79, 1.64], [0.84, 8.71, 1.46], [0.43, 5.5, 3.84], [10.93, 5.77, 1.3], [9.24, 2.67, 6.95], [2.71, 8.37, 10.62], [7.78, 5.03, 7.4], [3.47, 8.93, 2.01], [4.97, 10.32, 3.52], [9.22, 6.69, 8.71], [7.16, 1.25, 6.38], [6.05, 4.56, 1.76], [10.61, 10.83, 4.77], [9.92, 7.54, 3.19]], "Si": [[3.81, 4.74, 5.99], [4.77, 8.42, 7.0], [7.45, 8.15, 5.75], [8.31, 0.49, 2.37], [1.93, 1.02, 8.29], [6.57, 4.45, 0.2], [2.27, 8.13, 1.09], [3.81, 2.06, 4.74], [9.41, 9.16, 10.57], [10.3, 5.98, 2.8]], "Sn": [[10.51, 3.31, 8.42], [5.29, 10.24, 1.51], [7.21, 3.32, 6.58], [9.97, 8.49, 8.0]], "Zn": [[0.12, 4.13, 5.28], [9.45, 5.86, 6.88], [8.94, 3.18, 3.3]]}}, "density": {"method": "The volume that VASP's r²SCAN+rVV10 gave after the learned potential's quench.", "known_error": "It was 4% from the measured density (root mean square) in 45 oxide glasses and dense films.", "g_per_cm3": 5.54}, "thermal_conductivity": {"method": "Calculated by the harmonic theory of Allen and Feldman, in r²SCAN+rVV10 without spin, by our plane-wave PAW DFT code. That relaxed the cell's atoms again at its volume, to 0.003 eV/Å, and found its force constants by perturbation theory, at 500 eV and Γ. They were interpolated to 4×4×4 wavevectors, with the long-ranged forces of the Born charges. A mode's diffusivity sums its couplings to the others by the heat flux, and we gave that sum's delta function a Gaussian's standard deviation of 1.1 meV, which is four spacings of the lower half of the modes. The modes have Bose–Einstein statistics, and the structure is frozen at every temperature. Anharmonicity, the long free paths of sound waves, any electrons' heat and a film's interfaces are left out.", "known_error": "It usually reads low, and it failed its check on films. For about 55 bulk oxide glasses at room temperature, it gave a median 0.8 of the measured value, and 0.65 to 1.1 for eight in ten. About a quarter of those were measured as diffusivities, which we multiplied by our own heat capacities. For 19 oxide and nitride films the median was 0.8 too, but that range was 0.5 to 1.6, and it predicted the changes between one laboratory's films no better than assuming none. In–Zn and In–Ga–Zn oxides read 0.45 to 0.75, and no oxide of Hf or Zr could be checked. Other temperatures are nearly unchecked, and the cold values can be much lower still, as Si₃N₄'s was at 100 K.", "at_300_k_w_per_m_k": 0.608, "along_x_y_and_z_at_300_k_w_per_m_k": [0.573, 0.614, 0.638], "by_temperature_w_per_m_k": {"100 K": 0.37, "150 K": 0.47, "200 K": 0.534, "250 K": 0.578, "300 K": 0.608, "400 K": 0.647, "500 K": 0.669, "600 K": 0.683}}, "dielectric_response": {"method": "Perturbation theory in r²SCAN+rVV10 by our DFT code, on a shifted 2×2×2 mesh, with the ions' part from the harmonic modes at Γ. One soft mode can dominate that part in a cell.", "known_error": "These weren't themselves checked against measurements. In 356 oxide cells both constants were a median 2% above those of a method in VASP, whose static constant erred by about 25% against measured oxides. That one was 1.6 to 1.8 times too high for five of nine films with much La or Zr, and only 0.4 to 0.6 of the four highest measured constants, those of Nb₂O₅, SrTa₂O₆, LaLuO₃ and a bismuth borate.", "electronic_dielectric_constant": 3.68, "static_dielectric_constant": 12.5, "mean_born_charges_e": {"In": 3.26, "O": -1.96, "Si": 3.21, "Sn": 3.85, "Zn": 2.07}}, "run_times": ["r²SCAN+rVV10 relaxation, perturbation theory with a field and Allen–Feldman sums in our DFT code (103 atoms): 751 s on 16 vCPUs (AMD EPYC)."]}